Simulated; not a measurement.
{"formula": "CaHg3F8", "space_group": "Pm-3m", "property": "relaxed structure and formation energy", "method": {"name": "r²SCAN", "program": "our DFT code", "known_error": "On oxides and halides in our tests, it missed measured formation enthalpies by 0.07 eV per atom and volumes by 1% on average. Its competing phases and elements may have used any of our builds. Put on one zero, their energies agreed within 0.13 meV per atom in nine of ten, but about one magnetic run in fifty ended in another state."}, "notes": ["A learned potential took the relaxation's first steps, and DFT finished it. No distortion of lower symmetry was looked for, except any that an order of spins or orbitals brings, so the crystal may be unstable against one.", "The values with spin–orbit coupling rest on a further run, with no atom moved. All the others leave it out. In our tests on six compounds, our DFT code and VASP differed by 0.01 eV per atom on average in the coupling's effect on the formation energy.", "The hull is built from a list of measured and predicted phases of these elements, in the same method. Most of those were relaxed by a learned potential and then loosely by DFT, which in a few left the potential's cell as it was.", "The formation energy is relative to fcc Ca, solid Hg and F₂ molecules.", "Our list of phases has no other structure of this formula, so none was compared.", "The gap of a halide in r²SCAN is typically 25 to 35% too narrow, by our tests.", "With spin–orbit coupling a gap in r²SCAN is usually too narrow, so it needn't be nearer the real one than the gap without."], "structure": {"cell": {"a": 5.524}, "sites": [["Ca", "1a", 0, 0, 0], ["Hg", "3c", 0, 0.5, 0.5], ["F", "8g", 0.2466, 0.2466, 0.2466]], "relaxed_in": "r²SCAN", "before_relaxation": {"source": "a calculated one from the Alexandria database", "space_group": "Pm-3m", "cell": {"a": 5.618}, "sites": [["Ca", "1a", 0, 0, 0], ["Hg", "3c", 0, 0.5, 0.5], ["F", "8g", 0.2459, 0.2459, 0.2459]]}}, "values": {"formation_energy_eV_per_atom": -2.271, "energy_above_hull_meV_per_atom": 0, "cohesive_energy_eV_per_atom": 3.15, "band_gap_eV": 2.33, "gap_is_direct": true, "least_direct_gap_eV": 2.33, "density_g_per_cm3": 7.82, "volume_Å3_per_atom": 14.05, "magnetic_order": "none", "formation_energy_with_spin_orbit_eV_per_atom": -2.254, "band_gap_with_spin_orbit_eV": 2.0, "least_direct_gap_with_spin_orbit_eV": 2.0, "dimensions_of_bonding": 3, "is_polar": false, "nearest_neighbours_Å": {"Ca–F": 2.36, "Hg–F": 2.4}, "neighbours": {"Ca": "8 F at 2.36 Å [CaF₈ cube]", "Hg": "8 F at 2.40 Å [HgF₈ cube]", "F": "1 Ca at 2.36 Å and 3 Hg at 2.40 Å"}, "shortest_distances_of_other_pairs_Å": {"Ca–Hg": 3.91, "Hg–Hg": 3.91}, "lowest_mixture_of_other_formulas": [{"formula": "CaHg4F10", "space_group": "I4/m", "share_of_atoms": 0.938, "formation_energy_eV_per_atom": -2.14, "structure_is_by_analogy": true}, {"formula": "CaF2", "space_group": "Fm-3m", "share_of_atoms": 0.062, "formation_energy_eV_per_atom": -4.245, "structure_is_from": "the Materials Project"}], "energy_above_that_mixture_meV_per_atom": 0}, "notes_on_the_results": {"notes": ["Through its 8 F, Ca shares edges with 12 Hg. Through its 8 F, Hg shares edges with 4 Ca and 8 Hg.", "The relaxed crystal is itself among the listed phases, one from Alexandria.", "No moments survive from a start with parallel spins.", "The band gap is direct, at Γ."]}, "run_times": {"relaxation_and_ground_state": ["The learned potential PET-MAD, first guess at the structure, which DFT may not use (12 atoms): 14 s on 4 vCPUs (Intel Xeon).", "Our DFT code, r²SCAN single point, 2 runs (12 atoms): 5 s (32 k-points) and 7 s (54 k-points, spin-polarised) on 4 vCPUs.", "Our DFT code, r²SCAN relaxation, 2 runs (12 atoms): 8 s (54 k-points, 6 steps) and 10 s (256 k-points, 2 steps) on 4 vCPUs.", "Our DFT code, r²SCAN single point with band energies, 2 runs (12 atoms, 54 k-points): 5 s (bands at 11 k-points) and 7 s (bands at 36 k-points) on 4 vCPUs (AMD EPYC).", "Our DFT code, r²SCAN+SOC single point with band energies (12 atoms, 32 k-points, bands at 6 k-points): 12 s on 4 vCPUs (Intel Xeon).", "Our DFT code, r²SCAN+SOC single point with band energies (12 atoms, 32 k-points, with a search for the band edges over many further k-points): 4 s on 16 vCPUs (AMD EPYC).", "Together these used 5.6 vCPU-minutes."]}}